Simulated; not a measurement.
{"formula": "AuGeP2", "space_group": "I-42d", "property": "Bader charges", "method": {"name": "r²SCAN, with Bader's analysis of the density", "program": "our DFT code", "known_error": "In our tests on over 100 crystals, our DFT code's and VASP's mean charges of an element differed by 0.01 e in the median, and by about 0.3 e at most, in perchlorates, where our DFT code's match a calculation with all the electrons."}, "notes": ["A Bader charge is not an oxidation state: in a salt it's usually smaller, and in an alloy it also counts how the atoms share the space.", "Our own script averages the atoms' charges, and gives any maximum of the density on a bond between two like atoms of a non-metal or metalloid to those atoms.", "Electrons between the atoms, as in an electride, count as an atom's unless the density has a maximum there.", "The values leave out spin–orbit coupling."], "structure": {"cell": {"a": 5.563, "c": 10.72}, "sites": [["Au", "4a", 0, 0, 0], ["Ge", "4b", 0, 0, 0.5], ["P", "8d", 0.2577, 0.25, 0.125]], "relaxed_in": "r²SCAN", "starting_structure": "a calculated one from the Alexandria database"}, "values": {"mean_charges_e": {"Au": -0.16, "Ge": 0.7, "P": -0.27}, "mean_basin_volumes_Å3": {"Au": 24.0, "Ge": 17.1, "P": 20.9}}, "ground_state": {"method": "r²SCAN", "program": "our DFT code", "energy_above_hull_meV_per_atom": 133, "magnetic_order": "none"}, "run_times": {"this_property": ["Our DFT code, r²SCAN single point with Bader charges (8 atoms, 600 k-points): 38 s on 4 vCPUs (Intel Xeon)."]}}